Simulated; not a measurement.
{"formula": "Ti5MoGa2", "space_group": "P-4m2", "property": "plasma frequency and Fermi velocity", "method": {"name": "r²SCAN", "program": "The DFT code and BoltzTraP2 26.3.1", "known_error": "In our tests on 28 metals, its plasma frequencies missed the measured ones by 13% in the median and were mostly too high, most of all in the magnets Fe and FeSn, at 1.7 and 2.6 times the measured."}, "notes": ["BoltzTraP2 interpolated the bands from 165 irreducible k-points. The sums over the Fermi surface are at 300 K, without spin–orbit coupling. The plasma frequency is Drude's, unscreened. All electrons are taken to have one mean free path λ, which isn't calculated. Correlations that make electrons heavier are left out.", "These are the figures of the magnetic order that is given, and can change much with that order."], "caution": "The crystal's structure or ground state is in some doubt; see the notes after the results.", "structure": {"cell": {"a": 5.043, "c": 5.004}, "sites": [["Ti", "1a", 0, 0, 0], ["Ti", "4k", 0.2495, 0.5, 0.2591], ["Mo", "1d", 0, 0, 0.5], ["Ga", "2g", 0, 0.5, 0.7502]], "relaxed_in": "r²SCAN", "starting_structure": "a calculated one from the Open Quantum Materials Database"}, "values": {"plasma_frequency_eV": 3.21, "rms_fermi_velocity_1e5_m_per_s": 2.59, "resistivity_times_mean_free_path_1e-16_ohm_m2": 13.1, "lowest_plasma_frequency_eV": 2.97, "highest_plasma_frequency_eV": 3.33, "resistivity_times_mean_free_path_along_best_axis_1e-16_ohm_m2": 12.5, "resistivity_times_mean_free_path_along_worst_axis_1e-16_ohm_m2": 14.3, "spin_polarisation_of_current_percent": 22}, "ground_state": {"method": "r²SCAN", "program": "dft", "energy_above_hull_meV_per_atom": 58, "magnetic_order": "ferromagnetic"}, "notes_on_the_results": {"notes": ["The plasma frequency is 3.33 eV in the ab plane and 2.97 along c, with a root mean square of 3.21.", "The resistivity times λ is 12.5 × 10⁻¹⁶ Ω m² in the ab plane and 14.3 along c, with a harmonic mean of 13.1.", "The mean plasma frequency is 2.51 eV for the majority spin and 2.01 eV for the minority spin, which add in squares. In these sums the two spins have 0.54 and 0.40 states per eV and atom, with root-mean-square velocities of 2.67 and 2.49 × 10⁵ m/s. With one relaxation time, the current's spin polarisation is 22%, in favour of the majority spin.", "The remaining notes are on the crystal's structure and ground state.", "DFT often gives a metal weak moments that the real one lacks, so this one's may not be real."]}, "run_times": {"this_property": ["r²SCAN single point with band energies, 3 runs (8 atoms, 768 k-points, spin-polarised): from 26 s (bands at 165 k-points) to 57 s (bands at 320 k-points) on 16 vCPUs (Intel Xeon), summing to 1.9 min.", "BoltzTraP2, band interpolation and Boltzmann transport, 2 runs (8 atoms): 5 s (14 bands, 70 irreducible k-points) and 6 s (15 bands, 165 irreducible k-points) on 4 vCPUs (AMD EPYC).", "Together these used 32 vCPU-minutes."]}}